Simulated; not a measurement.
{"formula": "Li2Tl2USe4", "space_group": "C2/m", "property": "magnetic ground state among collinear orders", "method": {"name": "r²SCAN+rVV10", "program": "dft", "known_error": "On compounds of Ce, Yb and the actinides in our tests, it told rightly whether a magnet has a net moment or is an antiferromagnet in 29 of 41, and gave moments to 30 of 43 that have no magnetic order. Its competing phases and elements may have used any of our builds. Put on one zero, their energies agreed within 0.13 meV per atom in nine of ten, but about one magnetic run in fifty ended in another state."}, "notes": ["The moments are spins alone, and a site's is that within a sphere whose radius is about 0.4 of its atom's shortest bond.", "A label such as Se1 counts that element's sites, in the structure's order.", "The values with spin–orbit coupling rest on a further run, with no atom moved and the spins started along c. All the others leave it out. A small change in an actinide's spin doesn't show that the coupling matters little.", "A partly filled 5f shell has several states in r²SCAN, and a calculation can end in one that is up to 0.1 eV per atom above the lowest, with another gap and another ranking of the magnetic orders.", "The moments on uranium are the spins alone, without the orbital moment, which opposes the spin and is usually as large or larger. The real moments on uranium, and their order, may be quite different, or they may vanish.", "r²SCAN puts the filled 5f levels of uranium too high and the empty ones too low, so the real gap may be much wider than r²SCAN's."], "caution": "Some of these results are doubtful; see the notes after them.", "values": {"magnetic_order": "ferromagnetic", "kind_of_order_is_decided_in_this_method": false, "net_moment_μB_per_formula_unit": 2.0, "magnetisation_T": 0.1, "site_moments_μB": {"U": 2.0, "Se1": -0.04, "Se2": -0.04}, "with_spin_orbit": {"sizes_of_spin_moments_μB": {"U": 1.88}, "net_spin_moment_μB_per_formula_unit": 1.92}, "without_it_on_the_same_k_points": {"sizes_of_spin_moments_μB": {"U": 2.0}, "net_spin_moment_μB_per_formula_unit": 2.0}, "list_of_orders": [{"order": "spins opposed in none of the U–U pairs at 4.28 Å, none at 7.37 Å and all at 8.07 Å", "energy_meV_per_magnetic_atom": -0.3}, {"order": "spins opposed in none of the U–U pairs at 4.28 Å, none at 7.37 Å and half at 8.07 Å", "energy_meV_per_magnetic_atom": -0.2}, {"order": "parallel spins", "energy_meV_per_magnetic_atom": 0}, {"order": "spins opposed in none of the U–U pairs at 4.28 Å, all at 7.37 Å and none at 8.07 Å", "energy_meV_per_magnetic_atom": 0.4}, {"order": "spins opposed in all of the U–U pairs at 4.28 Å, half at 7.37 Å and half at 8.07 Å", "energy_meV_per_magnetic_atom": 7.1}]}, "structure": {"cell": {"a": 14.113, "b": 4.283, "c": 9.568, "beta": 126.77}, "sites": [["Li", "4i", 0.3064, 0, 0.6319], ["Tl", "4i", 0.3856, 0, 0.2835], ["U", "2a", 0, 0, 0], ["Se", "4i", 0.0892, 0, 0.3537], ["Se", "4i", 0.3408, 0, 0.9268]], "relaxed_in": "r²SCAN+rVV10", "starting_structure": "a calculated one, made by putting other elements into a structure from the Materials Project or the Crystallography Open Database and relaxing it with the learned potential PET-OMat"}, "ground_state": {"method": "r²SCAN+rVV10", "program": "dft", "energy_above_hull_meV_per_atom": 0}, "notes_on_the_results": {"notes": ["By their coarse meshes of k-points, the list's energies can be several meV off.", "The magnetic order is undecided, since the lowest states are too close to rank with confidence. One of them has opposed spins and no net moment, and the values are for another.", "No state is clearly lower than this one, of those found from eight collinear starts. The list's distances and energies, per U, are from rougher runs with fewer k-points, on the structure relaxed from parallel spins. With the full k-points, and relaxed only where that promised a gain, the best other state lies 0.3 meV per U lower. That is so slight that parallel spins are shown by convention. The gap depends on the order: in r²SCAN+rVV10 and on the same k-points, another state, with opposed spins and no net moment, has a gap that is 0.07 eV wider. In the rougher runs, an opposed order at +1.4 meV per U has a gap in r²SCAN+rVV10 that is 0.31 eV wider than parallel spins'. The list leaves out further states, from +0.7 up."]}}